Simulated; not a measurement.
{"title": "Cl₂ breaking its Cl–Cl bond, on a free monolayer of MoS₂", "sort": "an etchant's dissociation", "process": "chemical etching, by neutral molecules or atoms in a vacuum, with no ions, light or solvent", "equation": "the surface + Cl₂(g) → Cl (held as an anion, with a Bader charge of -0.5, near the surface but with no covalent bond to it) + Cl (on 1 S)", "notation": "A star marks an atom that is bound to the rest of the solid, a dot a dangling bond, and (g) one molecule or atom in the gas.", "surface": "a free monolayer of MoS₂.", "molecules": ["Cl₂, chlorine"], "series": [{"series": "A molecule breaks one of its bonds on a bare surface (the surface: a free monolayer of MoS₂)", "what_changes": "the etchant", "here": "Cl₂"}, {"series": "A molecule breaks one of its bonds on a bare surface (the etchant: Cl₂)", "what_changes": "the surface and its site", "here": "a free monolayer of MoS₂"}], "method": {"slab": "The sheet has the bulk crystal's lattice, and one atom is held so that it can't drift. For this record DFT relaxed all but the 1 held atoms of the slab's 48 (Mo₁₆S₃₂), in a periodic cell of 12.69 by 12.69 Å at 120° (1.40 nm²) that is 20 Å high.", "dft": "Plane-wave PAW DFT, with a cutoff of 510 eV (around which the plane waves fade out), a 2×2 mesh of k-points shifted from Γ by 0.5 and 0.5 of a step, Gaussian smearing of 0.01 eV and a dipole correction. Each gas is one molecule in a box, at the same cutoff. Structures were converged on r²SCAN+rVV10's own forces, to 0.03 eV/Å unless a doubt says otherwise, by our optimiser, in which a learned potential only chooses the next point. Each energy is then a single point with a search for lower electronic states, magnetic ones included. The values in HSE06-D3(BJ), rev-vdW-DF2 and RPBE are such single points on r²SCAN+rVV10's structures, and not those methods' own minima or saddles. RPBE has no dispersion term, so can put a state that dispersion binds, as it does a large adsorbed molecule, far too high.", "search": "Paths were searched with the potential PET-MAD (PET-MAD-S 1.6, learned from r²SCAN without spin), with D3(BJ) added. From 2 choices of reacting atoms it relaxed 100 poses with the bonds half made, tried to climb from 16 of them to saddles, and drove the bonds from 10 other starts, and found 14 paths, repeats included. The choices were of these sorts: with only Cl drawn to S; with Cl drawn to S and Cl to S. 5 of the lowest paths were then tried in DFT. The record gives one that runs downhill from the gas if there is one, and otherwise the lowest, preferring those without side reactions. Each saddle has a negative curvature in DFT, and was followed down on both sides. A lower path, or another reaction altogether, may exist. Any barrier between the gas and the path's start wasn't searched for in DFT. Beside those counts, a second search from 39 new starts, with another learned potential, offered DFT two further paths. The path that is given came from it. The lowest product was sought from poses of the whole gas, and then by 362 relaxations in another learned potential, with the fragments set down at random sites or as in like cases' products. DFT relaxed 4 of the forms that those searches gave. The times that are listed leave out those searches' runs on the potentials.", "zero_point_terms": "They are harmonic, from the vibrations of 7 atoms at and around the reacting bonds, with all the others held.", "warnings": "The optimiser's points go through the program's interface for dynamics, which can warn of a trajectory's energy whenever the search jumps to an unrelated structure. A real change of electronic state at a given structure shows against its single point, and is then listed as a doubt."}, "known_errors": ["This sort of step hasn't been checked against measurements. Where 17 saddles from the same search were set against experiments, mostly for small molecules on silicon and metals, r²SCAN+rVV10's energy from the gas was off by 0.38 eV on average (70% of their mean size), and too low in 16.", "In a random 44 steps with a whole barrier, a harder search from another seed moved that by a mean 0.04 eV (3%), and lowered no highest saddle by over 0.05 eV, but in two it found only a barrier 0.3 or 0.5 eV (5 or 48%) higher. Of eight with a partial or stray path, it lowered one by 1.05 eV (75% of those barriers' mean). Of 11 with no barrier, it gave a saddle in one. ", "Energies are electronic ones, extrapolated to no smearing, with no zero-point, thermal or entropy terms and no spin–orbit coupling. They hold for this slab and coverage, and the slab's size wasn't varied for this case.", "The usual search tries only some starts, at nearby pairs of sites, so for a dissociation it can miss a much easier route, such as an attack from another side or by a farther atom."], "doubts": ["Some of these results are doubtful; see the notes after them."], "reacting_bonds": {"mechanism_searched": "One Cl–Cl bond parts. The halves were drawn towards open atoms of the surface, but are free to end anywhere, or to part further.", "site_and_mechanism": "with only Cl drawn to S", "bonds_to_break": ["Cl49–Cl50"], "pairs_that_the_search_drew_together": ["S33–Cl49"]}, "outcome": "One saddle was found on the path.", "values": [{"quantity": "barrier", "definition": "The energy of the saddle less that of the path's start.", "eV": {"r²SCAN+rVV10": 1.34, "HSE06-D3(BJ)": 1.53, "rev-vdW-DF2": 1.24, "RPBE": 1.64}, "agreement": "The slab's 3 methods with dispersion span 0.29 eV, or 22% of r²SCAN+rVV10's value.", "zero_point_term_to_add_eV": {"r²SCAN+rVV10": 0.0}}, {"quantity": "saddle's energy from the gas", "definition": "The energy of the saddle less that of the reactants apart. It's negative where the saddle lies below the gas's level.", "eV": {"r²SCAN+rVV10": 1.09, "HSE06-D3(BJ)": 1.23, "rev-vdW-DF2": 0.97, "RPBE": 1.67}, "agreement": "The slab's 3 methods with dispersion agree on the sign, and span 0.26 eV, or 24% of r²SCAN+rVV10's value. RPBE, without dispersion, has the same sign as r²SCAN+rVV10.", "zero_point_term_to_add_eV": {"r²SCAN+rVV10": 0.01}}, {"quantity": "reverse barrier", "definition": "The energy of the saddle less that of the path's end.", "eV": {"r²SCAN+rVV10": 0.21, "HSE06-D3(BJ)": 0.24, "rev-vdW-DF2": 0.21, "RPBE": 0.2}, "agreement": "The slab's 3 methods with dispersion span 0.03 eV, or 14% of r²SCAN+rVV10's value.", "zero_point_term_to_add_eV": {"r²SCAN+rVV10": -0.01}}, {"quantity": "largest rise", "definition": "Each method's own largest rise from one state to a later one, between the reactants and the products, among the states that it calculated. In r²SCAN+rVV10 it's from the path's start to the saddle.", "eV": {"r²SCAN+rVV10": 1.34, "HSE06-D3(BJ)": 1.53, "rev-vdW-DF2": 1.24, "RPBE": 1.67}, "agreement": "The slab's 3 methods with dispersion span 0.29 eV, or 22% of r²SCAN+rVV10's value.", "zero_point_term_to_add_eV": {"r²SCAN+rVV10": 0.0}}, {"quantity": "adsorption energy", "definition": "The energy of the path's start less that of the reactants apart. It's negative where the gas binds, before it reacts. Only places near the reacting sites were searched.", "eV": {"r²SCAN+rVV10": -0.26, "HSE06-D3(BJ)": -0.3, "rev-vdW-DF2": -0.27, "RPBE": 0.03}, "agreement": "The slab's 3 methods with dispersion agree on the sign, and span 0.04 eV, or 15% of r²SCAN+rVV10's value.", "zero_point_term_to_add_eV": {"r²SCAN+rVV10": 0.01}}, {"quantity": "reaction energy", "definition": "The energy of the path's end less that of the reactants apart. It's negative where the step releases energy. The product is the minimum in which this path ends, and may not be the lowest.", "eV": {"r²SCAN+rVV10": 0.88, "HSE06-D3(BJ)": 0.98, "rev-vdW-DF2": 0.76, "RPBE": 1.47}, "agreement": "The slab's 3 methods with dispersion agree on the sign, and span 0.22 eV, or 25% of r²SCAN+rVV10's value. RPBE, without dispersion, has the same sign as r²SCAN+rVV10.", "zero_point_term_to_add_eV": {"r²SCAN+rVV10": 0.02}}], "rate_constants": {"about": "log₁₀ of rates in s⁻¹ over one saddle at one site, by harmonic transition-state theory. Each takes its method's energies, and r²SCAN+rVV10's quantum vibrations of the atoms that the zero-point terms cover, with those under 50 cm⁻¹ raised to that. The spread is that of the methods with dispersion. It isn't the whole error, since tunnelling, other paths, anharmonic motion and the other atoms' entropy are left out. None is given where a barrier is too low for the theory, or from a molecule that the method binds by under 3kT. They haven't been checked against measurements, and aren't rates of growth or etching.", "tables": [{"of": "From the gas over the saddle. It's for a free site and an ideal gas at 1 Torr, and holds while adsorbed molecules mostly desorb again. None is given where they would mostly fill the site.", "rates": [{"celsius": 25, "log10_per_second": {"r²SCAN+rVV10": -16.6, "HSE06-D3(BJ)": -18.9, "rev-vdW-DF2": -14.5, "RPBE": -26.4}, "spread_in_decades": 4.4}, {"celsius": 250, "log10_per_second": {"r²SCAN+rVV10": -8.3, "HSE06-D3(BJ)": -9.7, "rev-vdW-DF2": -7.2, "RPBE": -13.9}, "spread_in_decades": 2.5}, {"celsius": 600, "log10_per_second": {"r²SCAN+rVV10": -3.8, "HSE06-D3(BJ)": -4.6, "rev-vdW-DF2": -3.1, "RPBE": -7.2}, "spread_in_decades": 1.5}]}, {"of": "From the path's start over the saddle. The molecule can desorb instead, so this doesn't rank gases by how readily they react.", "rates": [{"celsius": 25, "log10_per_second": {"r²SCAN+rVV10": -10.5, "HSE06-D3(BJ)": -13.6, "rev-vdW-DF2": -8.8, "RPBE": null}, "spread_in_decades": 4.8}, {"celsius": 250, "log10_per_second": {"r²SCAN+rVV10": -0.8, "HSE06-D3(BJ)": -2.5, "rev-vdW-DF2": 0.2, "RPBE": null}, "spread_in_decades": 2.7}, {"celsius": 600, "log10_per_second": {"r²SCAN+rVV10": 4.4, "HSE06-D3(BJ)": 3.4, "rev-vdW-DF2": 5.0, "RPBE": null}, "spread_in_decades": 1.6}]}, {"of": "Backwards from the path's end over the saddle.", "rates": [{"celsius": 25, "log10_per_second": {"r²SCAN+rVV10": 8.9, "HSE06-D3(BJ)": 8.3, "rev-vdW-DF2": 8.9, "RPBE": 9.0}, "spread_in_decades": 0.6}, {"celsius": 250, "log10_per_second": {"r²SCAN+rVV10": 10.4, "HSE06-D3(BJ)": 10.0, "rev-vdW-DF2": 10.4, "RPBE": 10.5}, "spread_in_decades": 0.4}, {"celsius": 600, "log10_per_second": {"r²SCAN+rVV10": 11.2, "HSE06-D3(BJ)": 11.0, "rev-vdW-DF2": 11.2, "RPBE": 11.2}, "spread_in_decades": 0.2}]}]}, "notes": ["A separate search over sites and conformers found no product of this equation alone that lies more than 0.05 eV below this path's."], "states": {"about": "All of these are r²SCAN+rVV10's, unless a key names another method. An atom's number is its place in the cell, and a bonded neighbour is any atom within about 1.3 times the sum of the covalent radii, which at a saddle can be a mere contact. Energies count from the surface before the step, with any arriving gas far away. An imaginary wavenumber is from DFT's curvature along a direction that the optimiser's model gave, so its size is a lower limit. A slab's gap and edges are those of the whole thin slab at its k-points, surface states and underside included, so they aren't the material's own. Those points omit Γ, so they can overstate even the slab's gap, and serve only to compare states. Where a molecule has no bound empty level, its LUMO is a state of its box. The dipole is the whole cell's, and is positive where its positive end is on top.", "in_order": [{"state": "the surface before the step", "is": "a minimum", "bonded_neighbours_Å": {"S33": "Mo20 2.40, Mo21 2.40, Mo17 2.40"}, "bader_charges_e": {"S33": -0.66}, "gap_eV": {"r²SCAN+rVV10": 1.85, "HSE06-D3(BJ)": 2.28}, "band_edges_from_the_vacuum_eV": {"r²SCAN+rVV10": {"highest_filled": -6.19, "lowest_empty": -4.34}, "HSE06-D3(BJ)": {"highest_filled": -6.44, "lowest_empty": -4.16}}, "dipole_e_Å": 0.0}, {"state": "the arriving gas", "is": "a molecule of Cl₂", "lengths_Å": {"Cl49–Cl50": 1.99}, "bonded_neighbours_Å": {"Cl49": "Cl50 1.99", "Cl50": "Cl49 1.99"}, "bader_charges_e": {"Cl49": 0.0, "Cl50": 0.0}, "homo_lumo_gap_eV": {"r²SCAN+rVV10": 3.47, "HSE06-D3(BJ)": 4.75}}, {"state": "the path's start", "is": "a minimum", "energy_eV": -0.26, "lengths_Å": {"Cl49–Cl50": 2.03, "S33–Cl49": 3.91}, "bonded_neighbours_Å": {"S33": "Mo20 2.40, Mo17 2.40, Mo21 2.40", "Cl49": "Cl50 2.03", "Cl50": "Cl49 2.03"}, "bader_charges_e": {"S33": -0.65, "Cl49": -0.03, "Cl50": -0.06, "sum over the atoms from the gas": -0.09}, "gap_eV": {"r²SCAN+rVV10": 1.84, "HSE06-D3(BJ)": 2.28}, "dipole_e_Å": -0.2}, {"state": "the saddle", "is": "a saddle", "energy_eV": 1.09, "lengths_Å": {"Cl49–Cl50": 3.25, "S33–Cl49": 3.36}, "imaginary_wavenumber_per_cm": 89, "bonded_neighbours_Å": {"S33": "Mo20 2.40, Mo21 2.40, Mo17 2.41", "Cl49": "S34 2.04", "Cl50": "none"}, "bader_charges_e": {"S33": -0.58, "Cl49": -0.12, "Cl50": -0.57, "sum over the atoms from the gas": -0.69}, "gap_eV": {"r²SCAN+rVV10": 0.54, "HSE06-D3(BJ)": 0.97}, "dipole_e_Å": -0.75, "other_bonds_since_the_reactants": "S34–Cl49 formed"}, {"state": "the path's end", "is": "a minimum", "energy_eV": 0.88, "lengths_Å": {"Cl49–Cl50": 4.55, "S33–Cl49": 3.7}, "bonded_neighbours_Å": {"S33": "Mo20 2.40, Mo21 2.41, Mo17 2.41", "Cl49": "S34 2.05", "Cl50": "none"}, "bader_charges_e": {"S33": -0.64, "Cl49": -0.16, "Cl50": -0.53, "sum over the atoms from the gas": -0.69}, "gap_eV": {"r²SCAN+rVV10": 0.69, "HSE06-D3(BJ)": 1.09}, "dipole_e_Å": -0.55, "other_bonds_since_the_reactants": "S34–Cl49 formed"}]}, "structures": {"about": "Positions in Å of the reacting groups and the atoms that hold them, with the vacuum along +z. The minima and saddles are r²SCAN+rVV10's. The slab is periodic in its plane, so two bonded atoms may be printed a cell apart.", "the path's start": "Mo17 0.00 1.83 7.55; Mo20 1.59 -0.91 7.56; Mo21 3.17 1.83 7.56; S33 1.58 0.92 9.11; S34 0.00 3.67 9.09; Cl49 0.40 3.44 11.85; Cl50 0.78 3.22 13.84", "the saddle": "Mo17 0.00 1.80 7.56; Mo20 1.58 -0.90 7.58; Mo21 3.16 1.85 7.57; S33 1.59 0.93 9.13; S34 0.02 3.66 9.02; Cl49 0.40 3.44 11.02; Cl50 3.15 1.86 11.71", "the path's end": "Mo17 -0.01 1.80 7.55; Mo20 1.58 -0.91 7.56; Mo21 3.17 1.85 7.56; S33 1.59 0.91 9.12; S34 0.01 3.68 8.99; Cl49 -0.03 3.63 11.04; Cl50 4.44 2.91 11.42"}, "notes_on_the_results": {"doubts": ["Another proposed path, which might be lower, came to nothing in DFT. The path has a hump, at which no saddle was found."]}, "run_times": ["search for the step's paths with the learned potential PET-MAD and D3(BJ) (50 atoms): 582 s on 16 vCPUs (AMD EPYC).", "starts for a second search with the learned potential PET-MAD and D3(BJ) (50 atoms): 112 s on 8 vCPUs (AMD EPYC).", "searches for saddles and their ends with a learned potential, and not DFT (50 atoms): 20 s on one shared H100.", "single points on a second search's paths with the learned potential PET-MAD and D3(BJ) (50 atoms): 25 s on 4 vCPUs (AMD EPYC).", "r²SCAN+rVV10 relaxation, with the learned potential PET-MAD choosing the steps, 7 runs (48 to 50 atoms): 58 to 236 s each on 16 vCPUs (AMD EPYC, AMD EPYC 9755, Intel Xeon, Intel Xeon 6975P-C).", "r²SCAN+rVV10 single point, with a search for lower electronic states, 10 runs (48 to 50 atoms): 142 to 361 s each on 16 vCPUs (AMD EPYC, AMD EPYC 9755, Intel Xeon, Intel Xeon 6975P-C).", "r²SCAN+rVV10 relaxation of a molecule in the DFT code, with the learned potential PET-MAD choosing the steps (2 atoms): 10 s on 8 vCPUs (AMD EPYC).", "r²SCAN+rVV10 single point of a molecule in the DFT code, with a search for lower electronic states (2 atoms): 13 s on 8 vCPUs (AMD EPYC).", "r²SCAN+rVV10 search for saddles and their ends in the DFT code, with the learned potential PET-MAD choosing the steps (50 atoms): 19,506 s on 16 vCPUs (Intel Xeon).", "rev-vdW-DF2 single point of a molecule in the DFT code, with a search for lower electronic states (2 atoms): 9 s on 8 vCPUs (AMD EPYC).", "RPBE single point of a molecule in the DFT code, with a search for lower electronic states (2 atoms): 5 s on 8 vCPUs (AMD EPYC).", "HSE06-D3(BJ) single point of a molecule in the DFT code, with a search for lower electronic states (2 atoms): 9 s on 8 vCPUs (AMD EPYC).", "rev-vdW-DF2 single point, with a search for lower electronic states (48 atoms): 76 s on 16 vCPUs (AMD EPYC).", "RPBE single point, with a search for lower electronic states (48 atoms): 41 s on 16 vCPUs (AMD EPYC).", "HSE06-D3(BJ) single point, with a search for lower electronic states (48 atoms): 408 s on 16 vCPUs (AMD EPYC).", "rev-vdW-DF2 single points on 3 structures in the DFT code, with a search for lower electronic states (50 atoms): 208 s on 16 vCPUs (AMD EPYC).", "RPBE single points on 3 structures in the DFT code, with a search for lower electronic states (50 atoms): 214 s on 16 vCPUs (AMD EPYC).", "HSE06-D3(BJ) single points on 3 structures in the DFT code, with a search for lower electronic states (50 atoms): 1,468 s on 16 vCPUs (AMD EPYC).", "r²SCAN+rVV10 force constants by finite differences in the DFT code, 4 runs (48 to 50 atoms): 412 to 628 s each on 16 vCPUs (AMD EPYC 9755).", "r²SCAN+rVV10 force constants by finite differences in the DFT code (2 atoms): 23 s on 8 vCPUs (AMD EPYC)."]}